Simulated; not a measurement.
{"formula": "Sc4AgGaAl2", "space_group": "R-3m", "property": "relaxed structure and formation energy", "method": {"name": "r²SCAN", "program": "dft", "known_error": "On alloys and other crystals with few anions or none in our tests, it missed measured formation enthalpies by 0.05 eV per atom and volumes by 1.5% on average. Its competing phases and elements may have used any of our builds. Put on one zero, their energies agreed within 0.13 meV per atom in nine of ten, but about one magnetic run in fifty ended in another state."}, "notes": ["A learned potential took the relaxation's first steps, and DFT finished it. No distortion of lower symmetry was looked for, except any that an order of spins or orbitals brings, so the crystal may be unstable against one.", "The hull is built from a list of measured and predicted phases of these elements, in the same method. Most of those were relaxed by a learned potential and then loosely by DFT, which in a few left the potential's cell as it was.", "In our tests the cohesive energies of 22 transition metals missed by 0.4 eV per atom on average, and a compound carries its elements' errors in proportion.", "The states at the Fermi level are averaged over about 0.1 eV.", "A label such as Sc1 counts that element's sites, in the structure's order.", "The formation energy is relative to hcp Sc (ferromagnetic in r²SCAN, unlike the real metal; the moments lower that metal by about 40 meV per Sc atom), fcc Ag, α-Ga and fcc Al.", "Our list of phases has no other structure of this formula, so none was compared."], "structure": {"cell": {"a": 4.789, "c": 23.502}, "sites": [["Sc", "6c", 0, 0, 0.1263], ["Sc", "6c", 0, 0, 0.3766], ["Ag", "3a", 0, 0, 0], ["Ga", "3b", 0, 0, 0.5], ["Al", "6c", 0, 0, 0.2527]], "relaxed_in": "r²SCAN", "before_relaxation": {"source": "a calculated one from the Alexandria database", "space_group": "R-3m", "cell": {"a": 4.808, "c": 23.562}, "sites": [["Sc", "6c", 0, 0, 0.1265], ["Sc", "6c", 0, 0, 0.3769], ["Ag", "3a", 0, 0, 0], ["Ga", "3b", 0, 0, 0.5], ["Al", "6c", 0, 0, 0.2528]]}}, "values": {"formation_energy_eV_per_atom": -0.449, "energy_above_hull_meV_per_atom": 45, "cohesive_energy_eV_per_atom": 4.07, "band_gap_eV": 0.0, "states_at_fermi_level_per_eV_per_atom": 0.71, "unenhanced_sommerfeld_coefficient_mJ_per_K2_per_mol_of_atoms": 1.67, "density_g_per_cm3": 4.39, "volume_Å3_per_atom": 19.45, "magnetic_order": "none", "dimensions_of_bonding": 3, "is_polar": false, "nearest_neighbours_Å": {"Sc–Al": 2.9, "Sc–Ga": 2.9, "Sc–Ag": 2.95}, "neighbours": {"Sc1": "3 Ga at 2.92 Å, 4 Al at 2.97 Å, 1 Ag at 2.97 Å and 6 Sc (3 at 3.35 and 3 at 3.38 Å)", "Sc2": "1 Ga at 2.90 Å, 4 Al (3 at 2.90 and 1 at 2.91 Å), 3 Ag at 2.95 Å and 6 Sc (3 at 3.38 and 3 at 3.43 Å)", "Ag": "8 Sc (6 at 2.95 and 2 at 2.97 Å) and 6 Al at 3.35 Å", "Ga": "8 Sc (2 at 2.90 and 6 at 2.92 Å) [cube]", "Al": "8 Sc (3 at 2.90, 1 at 2.91 and 4 at 2.97 Å) and 3 Ag at 3.35 Å"}, "shortest_distances_of_other_pairs_Å": {"Ga–Al": 3.43}, "lowest_mixture_of_other_formulas": [{"formula": "ScAl", "space_group": "Pbam", "share_of_atoms": 0.5, "formation_energy_eV_per_atom": -0.479, "structure_is_from": "OQMD"}, {"formula": "Sc3Ga2", "space_group": "I4/mcm", "share_of_atoms": 0.312, "formation_energy_eV_per_atom": -0.643, "structure_is_from": "the Materials Project"}, {"formula": "ScAg2", "space_group": "I4/mmm", "share_of_atoms": 0.188, "formation_energy_eV_per_atom": -0.292, "structure_is_from": "the Materials Project"}], "energy_above_that_mixture_meV_per_atom": 45}, "notes_on_the_results": {"notes": ["No lower state came from starting with parallel or opposed spins. The first, coarse run had moments, which died in the relaxation."]}, "run_times": {"relaxation_and_ground_state": ["The learned potential PET-MAD, first guess at the structure, which DFT may not use (8 atoms): 10 s on 4 vCPUs (AMD EPYC).", "r²SCAN single point, 11 runs: from 7 s (8 atoms, 242 k-points, light settings) to 22 s (16 atoms, 121 k-points, spin-polarised, light settings) on 4 vCPUs (AMD EPYC), summing to 2.5 min.", "r²SCAN relaxation, 2 runs (8 atoms, 256 k-points, spin-polarised, 4 steps): 10 to 12 s each on 16 vCPUs (AMD EPYC).", "r²SCAN single point with band energies (8 atoms, 256 k-points, bands at 154 k-points): 16 s on 4 vCPUs (AMD EPYC).", "Together these used 18 vCPU-minutes."]}}